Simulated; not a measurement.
{"formula": "Bi2Ga2Cr2O9", "space_group": "Pbam", "property": "magnetic ground state among collinear orders", "method": {"name": "r²SCAN+U (U = 1 eV on Cr)", "program": "dft", "known_error": "On oxides and halides with a U in our tests, it told rightly whether a magnet has a net moment or is an antiferromagnet in 158 of 184, missed measured ordered moments by 0.3 μB on average, and gave an order to 10 of 11 that really have none. Its competing phases and elements may have used any of our builds. Put on one zero, their energies agreed within 0.13 meV per atom in nine of ten, but about one magnetic run in fifty ended in another state."}, "notes": ["The moments are spins alone, and a site's is that within a sphere whose radius is about 0.4 of its atom's shortest bond.", "The values with spin–orbit coupling rest on a further run, with no atom moved and the spins started along c. All the others leave it out.", "In our tests on oxides, the gap in r²SCAN with a U missed measured ones by 0.5 eV on average, and was about as often too wide as too narrow.", "With spin–orbit coupling a gap in r²SCAN+U is usually too narrow, so it needn't be nearer the real one than the gap without."], "caution": "Some of these results are doubtful; see the notes after them.", "structure": {"cell": {"a": 7.99, "b": 8.295, "c": 5.909}, "sites": [["Bi", "4g", 0.1746, 0.3301, 0], ["Ga", "4h", 0.1485, 0.6637, 0.5], ["Cr", "4e", 0, 0, 0.2574], ["O", "2d", 0, 0.5, 0.5], ["O", "4g", 0.1468, 0.0708, 0], ["O", "4h", 0.1339, 0.0935, 0.5], ["O", "8i", 0.1302, 0.7935, 0.2435]], "relaxed_in": "r²SCAN+U (U = 1 eV on Cr)", "starting_structure": "a guess, made by putting other elements into another crystal's structure, and relaxing or resizing it with learned potentials"}, "values": {"magnetic_order": "antiferromagnetic", "kind_of_order_is_decided_in_this_method": true, "net_moment_μB_per_formula_unit": 0.0, "site_moments_μB": {"Cr": [2.39, -2.39]}, "with_spin_orbit": {"sizes_of_spin_moments_μB": {"Cr": 2.39}}, "without_it_on_the_same_k_points": {"sizes_of_spin_moments_μB": {"Cr": 2.39}}, "list_of_orders": [{"order": "the ground state's order (spins opposed in all of the Cr–Cr pairs at 2.90 Å, none at 3.03 Å and none at 5.75 Å)", "energy_meV_per_magnetic_atom": -10.5}, {"order": "spins opposed in all of the Cr–Cr pairs at 2.90 Å, none at 3.03 Å and half at 5.75 Å", "energy_meV_per_magnetic_atom": -10.0}, {"order": "spins opposed in all of the Cr–Cr pairs at 2.90 Å, none at 3.03 Å and all at 5.75 Å", "energy_meV_per_magnetic_atom": -9.6}, {"order": "spins opposed in all of the Cr–Cr pairs at 2.90 Å, all at 3.03 Å and none at 5.75 Å", "energy_meV_per_magnetic_atom": -8.4}, {"order": "parallel spins", "energy_meV_per_magnetic_atom": 0}]}, "ground_state": {"method": "r²SCAN+U", "program": "dft", "energy_above_hull_meV_per_atom": 0}, "notes_on_the_results": {"notes": ["By their coarse meshes of k-points, the list's energies can be several meV off.", "Spins are opposed in all of the Cr–Cr pairs at 2.87 Å and in none at 3.04 Å. The spins form (001) layers 2.9 to 3.0 Å apart, two up and two down.", "This is the lowest state found from 14 collinear starts. The list's distances and energies, per Cr, are from rougher runs with fewer k-points, on the structure relaxed from parallel spins. With the two compared states relaxed and with the full k-points, this state lies 13.3 meV per Cr below parallel spins. In rougher runs, whose k-points may differ, another magnetic order lies only 2.1 meV per Cr above the one that is given, and has a gap in r²SCAN+U that is about 0.4 eV wider. The list leaves out further states, from −8.1 up.", "The ground state's band edges weren't searched for again with spin–orbit coupling, so its gap with that may be too wide."]}}